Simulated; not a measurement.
{"formula": "Y2TiRh4Ge3", "space_group": "P-4m2", "property": "optical response and colour of a metal", "method": {"name": "r²SCAN", "program": "dft", "known_error": "In our tests on 21 metals, its reflectance near 633 nm missed the measured one by 4 percentage points in the median, but by 19 to 28 in copper, TiN and AuAl₂, and in an earlier test by 38 in VN."}, "notes": ["The spectrum is that of independent particles, without local fields or spin–orbit coupling. The free electrons' damping isn't calculated, but taken as 0.1 eV. The transitions between bands are smeared by 0.1 eV, and their lifetimes, which would smooth peaks and dips, are left out.", "A reflectance is a flat surface's at normal incidence, and the colour is that of its mirror reflection in daylight. They and ε are means over polarisations. The film is free-standing and has that mean ε, and the sunlight is AM1.5G. The sphere is far smaller than the wavelength, and a value for a range is a mean over photon energy.", "The lowest plasmon is taken as the first energy at which ε₁ rises through zero with an ε₂ under 2, or under 5 if that zero is sharp. The strongest peak of energy loss can lie far higher. Over 8 eV ε₁ often grazes zero, so the plasmon can be many eV wide, and another zero could have counted. Its energy hasn't been tested against measurement."], "values": {"unscreened_plasma_energy_of_free_electrons_eV": 2.92, "least_unscreened_plasma_energy_over_polarisations_eV": 2.05, "polarisation_of_plasmon_and_onset": "across c", "lowest_plasmon_eV": 15.28, "interband_onset_eV": null, "reflectance_percent": {"450 nm": 49, "550 nm": 48, "633 nm": 51, "650 nm": 50}, "permittivity_at_633_nm": {"ε1": 4.8, "ε2": 19}, "interband_ε2": {"0.5 eV": 52, "0.75 eV": 30, "1 eV": 32, "1.25 eV": 26, "1.5 eV": 19, "2 eV": 19, "3 eV": 16, "5 eV": 7.8}, "colour_CIELAB": {"L*": 76, "a*": 1, "b*": 0, "C*": 1}, "sunlight_absorbed_by_an_opaque_piece_percent": 47, "daylight_through_a_10_nm_film_percent": 25, "width_of_hyperbolic_range_eV": 0.0, "absorption_of_a_small_sphere_in_water_um2_per_um3": {"400 to 700 nm": 14, "700 to 1350 nm": 5.5}, "mean_interband_ε2_from_800_to_2500_nm": 30}, "structure": {"cell": {"a": 4.068, "c": 10.657}, "sites": [["Y", "2g", 0, 0.5, 0.2603], ["Ti", "1a", 0, 0, 0], ["Rh", "1c", 0.5, 0.5, 0.5], ["Rh", "1d", 0, 0, 0.5], ["Rh", "2g", 0, 0.5, 0.8581], ["Ge", "1b", 0.5, 0.5, 0], ["Ge", "2g", 0, 0.5, 0.6287]], "relaxed_in": "r²SCAN", "starting_structure": "a calculated one from the Alexandria database"}, "ground_state": {"method": "r²SCAN", "program": "dft", "energy_above_hull_meV_per_atom": 21, "magnetic_order": "none"}, "notes_on_the_results": {"notes": ["The free electrons' plasma energy is 2.92 eV (3.3 across c and 2.1 along c). The plasmon is given for light polarised across c, where the crystal conducts best. That polarisation's ε₁ first rises through zero at 0.78 eV, but with an ε₂ of 24 that is too damped to count as a plasmon. The lowest zero that is sharp, or has little loss, is the plasmon at 15.28 eV.", "For light polarised across c, the ε₂ of the transitions between bands is already over 1 at 0.3 eV, the lowest energy that is looked at, so no onset is given. A clear window, in which it stays under 1 just above the plasmon, is looked for only where the plasmon lies under 5 eV.", "At 633 nm, by axis, ε is 8.0 + 19i across c and −1.7 + 19i along c. Depending on the polarisation, it reflects 49% across c and 55% along c, a contrast of 6 points.", "The absorption of a small sphere of it in water has no strong, clear peak between 0.5 and 5 eV, but rises to 60 μm² per μm³ by 5 eV. The sphere's plasmon needs ε₁ near −3.5 and a small ε₂.", "From 1.03 eV to 2.22 eV, ε₁ is negative for one polarisation and positive for another, and that is the widest of several such stretches. But to count as hyperbolic it has to be larger in size than ε₂ in both, and no such range is 0.05 eV wide. Within that stretch it comes nearest at 1.36 eV, where ε is 5.6 + 18i across c and −9.6 + 30i along c."]}, "run_times": {"this_property": ["r²SCAN single point with independent-particle optics (10 atoms, 324 k-points, 162-point k-mesh for the optics, 162 bands, k·p interpolation between the k-points): 1.8 min on 4 vCPUs (AMD EPYC)."]}}